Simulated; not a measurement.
{"formula": "MnGeN2", "space_group": "Pna2_1", "property": "relaxed structure and formation energy", "method": {"name": "r²SCAN", "program": "dft", "known_error": "On compounds other than oxides and halides in our tests, it missed measured formation enthalpies by 0.06 eV per atom and volumes by 1.6% on average. Its competing phases and elements may have used one too. Put on one zero, their energies agreed within 0.13 meV per atom in nine of ten, but about one magnetic run in fifty ended in another state."}, "notes": ["A learned potential took the relaxation's first steps, and DFT finished it. No distortion of lower symmetry was looked for, except any that an order of spins or orbitals brings, so the crystal may be unstable against one.", "The hull is built from a list of measured and predicted phases of these elements, in the same method. Most of those were relaxed by a learned potential and then loosely by DFT, which in a few left the potential's cell as it was.", "In our tests the cohesive energies of 22 transition metals missed by 0.4 eV per atom on average, and a compound carries its elements' errors in proportion.", "A label such as N1 counts that element's sites, in the structure's order.", "A real form can lie above another if it is made at high pressure or temperature. DFT can also misrank two forms, as r²SCAN puts rutile above anatase, and hcp Co above bcc.", "r²SCAN can choose the wrong magnetic order, or give one to a crystal that really has none."], "caution": "Some of these results are doubtful; see the notes after them.", "values": {"formation_energy_eV_per_atom": -0.403, "energy_above_hull_meV_per_atom": 7, "cohesive_energy_eV_per_atom": 4.57, "band_gap_eV": 1.63, "gap_is_direct": false, "least_direct_gap_eV": 2.0, "density_g_per_cm3": 5.46, "volume_Å3_per_atom": 11.84, "magnetic_order": "antiferromagnetic", "kind_of_order_is_decided_in_this_method": true, "net_moment_μB_per_formula_unit": 0.0, "dimensions_of_bonding": 3, "is_polar": true, "nearest_neighbours_Å": {"Ge–N": 1.85, "Mn–N": 2.09}, "neighbours": {"Mn": "4 N (1 at 2.09, 1 at 2.10 and 2 at 2.11 Å) [MnN₄ tetrahedron, angles 105 to 118°]", "Ge": "4 N (1 at 1.85, 1 at 1.86 and 2 at 1.87 Å) [GeN₄ tetrahedron]", "N1": "2 Ge at 1.85 and 1.87 Å (119° apart) and 2 Mn at 2.09 and 2.11 Å", "N2": "2 Ge at 1.86 and 1.87 Å (117° apart) and 2 Mn at 2.10 and 2.11 Å"}, "shortest_distances_of_other_pairs_Å": {"Mn–Ge": 3.16, "Mn–Mn": 3.19, "Ge–Ge": 3.19}, "lowest_mixture_of_other_formulas": [{"formula": "MnN", "space_group": "Fm-3m", "share_of_atoms": 0.5, "formation_energy_eV_per_atom": -0.587, "structure_is_from": "the Materials Project"}, {"formula": "Ge3N4", "space_group": "P6_3/m", "share_of_atoms": 0.438, "formation_energy_eV_per_atom": -0.164, "structure_is_from": "the Materials Project"}, {"formula": "Ge", "share_of_atoms": 0.062}], "energy_above_that_mixture_meV_per_atom": -38}, "measured": ["Measured: band gap 2.5 eV (powder, diffuse reflectance).", "Measured: density 5.15 g/cm³ (MgGeN2 type, orthorhombic, hydrostatic displacement in CCl4).", "Measured: density 5.388 g/cm³ (MgGeN2 type, orthorhombic, calculated from unit cell)."], "structure": {"cell": {"a": 5.451, "b": 6.61, "c": 5.256}, "sites": [["Mn", "4a", 0.0781, 0.125, 0], ["Ge", "4a", 0.0722, 0.625, 0.0008], ["N", "4a", 0.0625, 0.6048, 0.355], ["N", "4a", 0.1018, 0.1459, 0.3978]], "relaxed_in": "r²SCAN", "before_relaxation": {"source": "a calculated one from the Materials Project", "space_group": "Pna2_1", "cell": {"a": 5.56, "b": 6.699, "c": 5.317}, "sites": [["Mn", "4a", 0.0814, 0.124, 0], ["Ge", "4a", 0.072, 0.6254, 0.0029], ["N", "4a", 0.0604, 0.6055, 0.3575], ["N", "4a", 0.1028, 0.1457, 0.4006]]}}, "notes_on_the_results": {"notes": ["The formation energy is relative to antiferromagnetic δ-Mn (lower in r²SCAN than its usual form), diamond Ge and N₂ molecules.", "The crystal lies 7 meV per atom above another structure of this formula, one from our own calculations in space group I-42d. That structure has a formation energy of −0.410 eV per atom and 11.7 Å³ per atom, and is listed with 8 atoms in its primitive cell. On its own mesh of k-points, that structure's gap is 1.6 eV in r²SCAN (a full calculation may find another magnetic order, and a gap that differs by about 1 eV).", "The relaxed crystal is itself among the listed phases, one from the Materials Project, and the Materials Project or the COD lists a sample in its space group.", "The band gap is indirect, from the zone-boundary point k = (0, 0.5, 0.5) to Γ. The least direct gap lies at Γ. Here k is in the reciprocal axes of the conventional cell.", "Without a U, the gap in r²SCAN of a compound with moments on an open d shell can be several times too narrow."]}, "run_times": {"relaxation_and_ground_state": ["r²SCAN single point, 7 runs (16 atoms, spin-polarised): from 13 s (48 k-points) to 68 s (200 k-points) on 4 vCPUs, summing to 4.5 min.", "r²SCAN single point, 12 runs (spin-polarised, light settings): from 6 s (16 atoms, 96 k-points) to 19 s (32 atoms, 4×4×4 k-mesh) on 16 vCPUs, summing to 2.9 min.", "r²SCAN relaxation (16 atoms, 96 k-points, spin-polarised, 5 steps): 12 s on 16 vCPUs (AMD EPYC).", "r²SCAN relaxation (16 atoms, 48 k-points, spin-polarised, 5 steps): 38 s on 4 vCPUs (Intel Xeon 6975P-C).", "r²SCAN single point with band energies, 2 runs (16 atoms, 200 k-points, spin-polarised): 47 s (bands at 10 k-points) and 72 s (bands at 87 k-points) on 4 vCPUs.", "Together these used 77 vCPU-minutes."]}}